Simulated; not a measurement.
{"defect": "Al in place of Ta", "place": "in the electrode's outer plane at interface 1", "stack": "amorphous Al₂O₃ between TaN(001) electrodes with 4.8 more O per nm²", "series": ["The electrode's outermost Ta site at interface 1, in a stack of amorphous Al₂O₃ between TaN(001) electrodes with 4.8 more O per nm², by what takes it", "Al in place of Ta, in a stack of amorphous Al₂O₃ between TaN(001) electrodes with 4.8 more O per nm², by its depth"], "model": "The clean cell has 327 atoms and an area of 126 Å², with sides of 11.2 and 11.2 Å. It repeats the electrode and the oxide with no vacuum, so it's a shorted capacitor with two interfaces, whose outer planes of metal are 19.5 Å apart. The electrode is 5 atomic planes of stoichiometric rock-salt TaN(001). It has r²SCAN's lattice. The oxide has 6 O atoms beyond its formula for each interface. So thin a glass lies partly in layers along the electrodes. In r²SCAN this glass's bands lie about 0.4 eV higher in its middle than near its faces, which a charged defect feels, and which the given edges average out. The learned potential PET-MAD melted the oxide and cooled it over 19 ps to its bulk's density, with springs that kept the electrode whole and the layers from mixing. r²SCAN took the lowest of 3 such stacks, tried 28 local disturbances on it (none of the last round lowered it by over 0.06 eV), and relaxed its atoms and period. It is one model, and a real interface has many structures. A barrier comes from a straight line through the oxide's inner potentials, extended towards the metal, though in a glass they can bend. ", "method": "Plane-wave PAW DFT, with waves that fade out about a cutoff of 510 eV and end at 561, a shifted 2×2×1 k-mesh and 0.2 eV of Gaussian smearing, extrapolated to none. The meta-GGA r²SCAN relaxed all the atoms. The screened hybrid HSE06, the meta-GGA LAK and the GGA PBEsol are single points on its structures. Each functional's last run had a search for lower electronic states, and a free spin unless a note says otherwise. A hybrid gives the oxide the widest gap of these, and is the least suited to the metal. The learned potential PET-MAD relaxed 11 starts at this site. r²SCAN relaxed 3 of the resulting forms. Before r²SCAN's lowest form was chosen, another learned potential relaxed 64 distortions of the best so far, and r²SCAN relaxed 2 of the new forms that it gave. The lattice is the clean stack's. Every formation energy includes r²SCAN's step to a 4×4×1 mesh, which is +0.03 eV. The oxide's band edges are its bulk's in the same functional, lined up by the potential at its inner atoms. A glass's lie in the tails of its bands. The cell is neutral, so any charge on the defect comes from the electrodes, whose Fermi level sets it. Every value is for this cell's 8.0 × 10¹³ defects per cm², with no correction to a lone defect. Inside the oxide that density favours smaller charges, lowers a positive defect's levels and raises a negative one's. No value has vibrations or temperature.", "known_errors": "Against 10 measured barriers for electrons, in stacks with stoichiometric interfaces, HSE06 was 1.34 eV off on average (42% of their size), mostly too low. That failed our check, as it did no better between like cases than predicting no change. Against 8 measured barriers for electrons, in stacks with oxidised interfaces, HSE06 was 0.80 eV off on average (25% of their size), mostly too low. That failed our check, as it did no better between like cases than predicting no change. A defect's shift of the barrier had the measured sign in 9 of 9 cases in HSE06, as a median over sites, though 7 of those medians were under 0.1 eV. No formation energy or size of a shift was checked. Where this model's barriers differ from a real gate's, a defect inside the oxide can take another charge there, and its energy differs by about its charge times that. In r²SCAN, doubling the cell's area (at one k-point) lowered the formation energies of charged defects inside the oxide by 0.07 to 0.21 eV in HfO₂ (four cases, averaging 3.5% of their mean size) and by 0.4 to 0.5 eV in SiO₂ (three, 23%). It moved two in amorphous Al₂O₃ by −0.1 and +0.7 eV, the second of which had rebuilt the small cell's glass, and two at an interface by up to 0.06 eV. A harder search, from other random starts, agreed within 0.02 eV in 22 of 23 sampled cases, and lowered one O vacancy in a glass by 1.4 eV (23%). Both used only PET-MAD. Further starts from another learned potential lowered 5 of 50 cases by over 0.1 eV, by a median of 0.4 eV (19%) and up to 4.8, and the method says whether this case had those. No search annealed, so a lower form can still be missed, above all in a glass.", "conventions": "A formation energy exchanges atoms with fcc Al and bcc Ta. A solid element has its r²SCAN structure and no spin, and a hybrid's energy for a metal is a doubtful zero. Edges and peaks count from the Fermi level, and the near atoms' places from the defect, with z rising through the oxide from interface 1 to 2. The barrier runs from the Fermi level to the oxide's conduction edge. The bands' shift fades towards a far electrode because the two are shorted. The barrier's shift follows that of the bands back to the nearer interface, and a positive one raises the electrode's effective work function.", "the_site_in_the_clean_stack_in_r²SCAN": [{"atom": "Ta130", "bonds_angstrom": ["N 2.06", "O 2.12", "N 2.14", "N 2.14", "N 2.24", "N 2.39"], "bader_charge": 2.2}], "formation_energy_eV": {"HSE06": -0.35, "LAK": -0.8, "r²SCAN": -0.52, "PBEsol": -0.12}, "shift_of_that_barrier_eV": {"HSE06": -0.06, "LAK": -0.05, "r²SCAN": -0.04, "PBEsol": -0.02}, "agreement_of_the_functionals": {"formation_energy": "the same sign in all, with a spread of 0.68 eV, or 152% of its mean size", "shift_of_the_barrier": "within 0.02 eV of zero in some, with a spread of 0.04 eV"}, "relaxed_structure": {"r²SCAN": {"bonds_angstrom": {"Al328": {"O235": 1.76, "N103": 1.83, "N127": 1.91, "N115": 2.01}}, "broken_bonds_angstrom": {"Ta78–N103": 2.9}, "largest_move_of_a_host_atom_angstrom": {"within 5 Å": 0.83, "beyond": 0.33}, "near_atoms_angstrom": {"Al328": [0.0, 0.0, 0.0], "O235": [-0.22, 0.34, 1.72], "N103": [-0.43, 0.16, -1.77], "N127": [1.76, 0.62, -0.4], "N115": [0.06, -1.97, -0.34], "N111": [-0.86, 2.37, -0.36], "N105": [-2.68, -0.25, -0.4], "Ta119": [2.3, -1.71, -0.16], "Al253": [-1.07, -0.9, 2.68], "Ta104": [1.52, 0.53, -2.61], "Ta97": [-0.06, -1.79, -2.55], "Ta129": [-0.3], "O192": [2.15, -1.57, 1.65], "Al310": [0.72, 1.54, 2.67], "Ta109": [-2.21, -2.28, -0.15], "O293": [-1.98, -2.01, 1.7], "Ta93": [-0.78, 2.12, -2.56]}}}, "other_minima_without_the_electronic_search": {"r²SCAN": [{"eV_higher": 0.46, "bonded_to": "five N and one O"}]}, "electrons": {"HSE06": {"bader_charges": {"Al328": 2.5, "O235": -1.74, "N103": -1.84, "N127": -1.94, "N115": -1.92}, "their_changes_from_the_clean_stack": {"O235": -0.12, "N103": 0.01, "N127": -0.16, "N115": -0.12}, "spin_on_the_near_atoms_muB": 0.0, "shift_of_the_oxide's_bands_eV_by_distance_from_that_interface": {"4 Å": -0.04, "7 Å": -0.02, "10 Å": -0.01, "13 Å": 0.01, "15 Å": 0.03}}, "LAK": {"bader_charges": {"Al328": 2.53, "O235": -1.75, "N103": -1.89, "N127": -1.98, "N115": -1.97}, "their_changes_from_the_clean_stack": {"O235": -0.11, "N103": 0.04, "N127": -0.14, "N115": -0.11}, "spin_on_the_near_atoms_muB": 0.0, "shift_of_the_oxide's_bands_eV_by_distance_from_that_interface": {"4 Å": -0.03, "7 Å": -0.02, "10 Å": -0.01, "13 Å": 0.01, "15 Å": 0.03}}, "r²SCAN": {"bader_charges": {"Al328": 2.52, "O235": -1.75, "N103": -1.82, "N127": -1.92, "N115": -1.91}, "their_changes_from_the_clean_stack": {"O235": -0.12, "N103": 0.01, "N127": -0.17, "N115": -0.12}, "spin_on_the_near_atoms_muB": 0.0, "shift_of_the_oxide's_bands_eV_by_distance_from_that_interface": {"4 Å": -0.02, "7 Å": -0.01, "10 Å": 0.0, "13 Å": 0.02, "15 Å": 0.03}}, "PBEsol": {"bader_charges": {"Al328": 2.45, "O235": -1.71, "N103": -1.74, "N127": -1.83, "N115": -1.81}, "their_changes_from_the_clean_stack": {"O235": -0.13, "N103": 0.0, "N127": -0.17, "N115": -0.13}, "spin_on_the_near_atoms_muB": 0.0, "shift_of_the_oxide's_bands_eV_by_distance_from_that_interface": {"4 Å": 0.0, "7 Å": 0.0, "10 Å": 0.01, "13 Å": 0.02, "15 Å": 0.03}}}, "run_times": ["search of the defect's forms with the learned potential PET-MAD (327 atoms): 218 s on 16 vCPUs (Intel Xeon).", "relaxation with r²SCAN, 6 runs (327 atoms): 197 to 2,182 s each on 16 vCPUs (AMD EPYC, AMD EPYC 9755, AMD EPYC 9R45, Intel Xeon, Intel Xeon 6975P-C).", "single point with r²SCAN, 3 runs (327 atoms): 277 to 962 s each on 32 vCPUs (AMD EPYC, AMD EPYC 9755).", "relaxations with a learned potential, and not DFT (327 atoms): 14 s on one shared H100.", "single point with r²SCAN (327 atoms): 65 s on one H100.", "relaxation with r²SCAN (327 atoms): 30 s on one H100.", "single point with HSE06 (327 atoms): 200 s on one H200.", "single point with HSE06 (327 atoms): 237 s on one H100.", "single point with LAK, 2 runs (327 atoms): 797 to 2,579 s each on 32 vCPUs (AMD EPYC, AMD EPYC 9755).", "single point with PBEsol, 2 runs (327 atoms): 501 to 1,473 s each on 32 vCPUs (AMD EPYC, AMD EPYC 9755)."]}